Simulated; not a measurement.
{"material": "amorphous SiO₂/largely crystalline HfO₂ with an oxide layer of 75% V and 25% Sr", "family": "dipole layers between amorphous silica and largely crystalline hafnia", "design": {"dopant": "V", "codopant": "Sr", "share": 25}, "added_cations_1e14_per_cm2": {"Sr": 1.81, "V": 5.44}, "method": "Learned potentials made this structure. NEP89 quenched the two films, and PET-MAD relaxed them, and then, with every mass set to 25 u, melted the middle of the stack at 5000 K, held it at 3200 K for 4.5 ps, cooled it to 1400 K in 9 ps and then to 100 K, and relaxed it. r²SCAN at 500 eV (PAW, Γ point, dipole correction) then relaxed it for up to 12 steps, towards 0.12 eV/Å. Atoms tagged 0 stayed where the potentials put them, and those tagged 2 moved as one body. The undoped stacks' and crystalline oxides' values were calculated beforehand in the DFT code, with the same PAW files. A threshold shift is the vacuum step of a blank, which is the same stack with a layer of HfO₂, less this stack's.", "check_against_measurements": "This method missed its check: for six elements, differences between mean shifts were 0.32 V off, where 0.25 was allowed and predicting no change gives 0.44. That supports a large change's direction, and not its size. The other quantities are unchecked. Measured with Sr alone, in other stacks: the most negative of five caps of unknown dose (Kirsch et al., Applied Physics Letters, 2008), whose shifts were 0.25 to 0.6 V in size (Sivasubramani et al., VLSI Symposium 2007). No measured shift was compared for V.", "limits": "There is no silicon channel, gate metal or fixed charge, and the layer was put at the interface by hand. The potentials have no explicit long-range electrostatics. PET-MAD's energies favour large dipoles more than r²SCAN's do, so it probably exaggerates differences between layers. The slab's free faces can set its gap. The melt's height is fixed by an assumed volume for each oxide, which the added thickness mostly repeats.", "note": "This is one small glass. Its step scatters from glass to glass by 0.6 to 1.2 V, depending on the layer, so only the mean of many is a prediction. A state's shares are as the DFT code divides it among the atoms, and another division would give other shares.", "zero_of_the_shifts": "The blank only adds HfO₂ to HfO₂, which should shift nothing, yet its vacuum step lies 0.26 ± 0.05 V from that of the stack with no layer, for an unknown cause. So the zero of these shifts is unsure by about that much, and those from the blank were mostly more negative than the measured ones.", "threshold_shift_of_all_cells_V": {"mean": -0.378, "standard_error": 0.071, "cells": 126, "mean_from_the_stack_with_no_layer": -0.111}, "r2SCAN": {"vacuum_step_hafnia_less_silica_eV": -2.057, "slab_gap_eV": 0.924, "highest_filled_state_shares": {"O": 0.94, "Si": 0.04, "Hf": 0.0, "V": 0.0, "Sr": 0.01}, "lowest_empty_state_shares": {"O": 0.2, "Si": 0.0, "Hf": 0.03, "V": 0.77, "Sr": 0.0}, "threshold_shift_V": 1.107, "largest_force_left_eV_per_angstrom": 0.097, "dopants": {"Sr": {"effective_coordination_number": 5.28, "oxygen_bond_angstrom": 2.553, "share_of_its_oxygens_on_Si": 0.33, "share_of_its_oxygens_on_Hf": 0.42}, "V": {"effective_coordination_number": 3.67, "oxygen_bond_angstrom": 1.708, "share_of_its_oxygens_on_Si": 0.05, "share_of_its_oxygens_on_Hf": 0.68}}, "Si_O_Si_bridges": 46, "oxygens_on_one_Si": 4, "O_O_bonds": 0}, "structure_from_the_learned_potentials": {"cell_angstrom": [10.5, 10.5, 30.0], "elements": "O O O O Si O O Si O O O Si O O Si O O Si O O O O O O O O O O Si O Si O Si O O Si O Si O O O O Si O Si O O Si O O Si Si Si O O Si O O O O O Si Si O Si Si O Si Si Si O O O O O O O O O O Hf Hf Hf Hf Hf O Hf O O Hf Hf O O O O O O O O Hf O O O Hf Hf O Hf O O Hf Hf O Hf O O Hf O O O O O O Hf O O Hf Hf Hf O O Hf Hf Hf O Hf O O O O O O O O O V Sr O O O O V O O O O V O O V O O V O V Sr O O O O", "tags": "0100001010110000100011001011011001110111011010101010100011111110001101102121212122212111221212222211221212211112222121111221121121112222111112211111111111111111111111111", "positions_angstrom": [[1.927, 1.31, 7.773], [8.445, 8.72, 12.527], [3.949, 4.829, 6.002], [0.362, 1.265, 5.652], [1.901, 1.433, 6.14], [4.692, 8.739, 5.518], [5.051, 6.083, 14.298], [2.369, 4.428, 6.132], [1.279, 1.401, 12.277], [0.579, 6.617, 7.575], [2.397, 8.192, 10.496], [5.132, 5.799, 12.732], [9.398, 4.539, 7.353], [5.057, 4.369, 8.202], [8.849, 8.543, 6.197], [2.846, 0.21, 5.626], [0.749, 9.359, 12.132], [0.757, 1.27, 8.889], [10.086, 7.746, 5.476], [2.122, 8.178, 5.996], [0.079, 0.045, 14.303], [8.829, 5.428, 11.574], [7.41, 8.107, 5.564], [7.438, 3.297, 8.578], [5.328, 2.812, 10.218], [5.612, 6.641, 6.811], [4.832, 7.921, 9.675], [4.002, 6.592, 11.853], [5.364, 5.053, 6.771], [0.43, 3.916, 11.99], [4.418, 2.94, 11.552], [6.166, 9.104, 7.636], [8.04, 3.655, 7.101], [0.747, 2.507, 9.893], [0.163, 5.209, 9.693], [8.852, 8.349, 9.384], [9.86, 1.13, 8.085], [0.19, 0.286, 12.729], [4.465, 1.401, 12.077], [9.284, 0.675, 12.015], [2.357, 2.89, 5.578], [8.33, 9.744, 10.006], [7.474, 6.109, 11.018], [6.804, 4.389, 6.29], [1.366, 2.712, 11.375], [1.598, 4.3, 7.587], [4.4, 9.257, 11.912], [5.981, 8.136, 6.328], [6.707, 0.168, 11.843], [1.528, 5.65, 5.377], [5.178, 0.096, 11.383], [9.491, 1.085, 6.498], [6.113, 3.859, 9.308], [8.904, 10.156, 6.046], [3.611, 9.394, 7.824], [0.962, 7.053, 6.058], [2.864, 3.272, 11.229], [10.355, 8.081, 9.955], [7.859, 7.206, 9.925], [1.057, 10.416, 9.742], [6.565, 5.07, 10.217], [8.175, 10.002, 11.65], [3.906, 7.974, 11.028], [8.875, 8.168, 7.771], [4.966, 9.235, 8.714], [0.256, 5.11, 8.091], [6.562, 6.442, 12.295], [10.392, 5.315, 11.271], [3.306, 9.262, 6.224], [1.025, 9.018, 10.564], [5.097, 10.5, 9.735], [8.444, 2.309, 6.277], [2.528, 6.577, 24.561], [2.573, 0.274, 20.925], [2.524, 1.328, 24.564], [5.377, 7.257, 16.843], [6.026, 9.018, 24.62], [6.222, 3.075, 14.74], [4.273, 1.368, 22.61], [8.901, 7.899, 20.355], [9.527, 5.206, 23.09], [4.276, 2.621, 24.194], [0.777, 7.87, 24.191], [4.063, 5.775, 15.951], [7.775, 7.87, 24.191], [3.081, 9.539, 17.269], [0.35, 7.222, 20.557], [9.628, 5.518, 20.994], [7.775, 1.37, 22.609], [0.776, 2.62, 24.192], [0.645, 0.552, 20.174], [2.527, 9.018, 24.623], [0.559, 6.536, 18.77], [0.778, 4.092, 22.803], [0.772, 1.369, 22.608], [2.527, 3.769, 24.621], [9.525, 6.574, 24.562], [7.773, 6.62, 22.607], [0.579, 0.732, 18.269], [1.748, 8.049, 17.949], [6.024, 6.577, 24.561], [9.526, 3.766, 24.615], [2.269, 1.057, 15.723], [2.529, 10.456, 23.095], [0.194, 0.316, 16.353], [6.026, 1.328, 24.564], [6.026, 5.206, 23.091], [3.231, 2.945, 20.621], [1.855, 4.012, 18.581], [7.796, 6.17, 20.487], [4.357, 1.166, 20.377], [7.776, 9.343, 22.804], [6.026, 10.457, 23.094], [9.527, 9.014, 24.615], [6.027, 3.768, 24.618], [8.148, 2.112, 20.604], [4.274, 6.618, 22.605], [6.254, 7.808, 20.372], [4.335, 5.173, 19.145], [3.202, 7.851, 19.503], [6.021, 5.289, 20.963], [4.276, 4.091, 22.804], [4.276, 7.868, 24.192], [7.32, 9.024, 18.061], [7.822, 0.796, 19.138], [7.777, 2.621, 24.192], [7.061, 0.544, 17.322], [6.157, 4.107, 18.872], [4.276, 9.341, 22.805], [3.599, 3.575, 15.965], [7.548, 9.429, 20.136], [4.466, 6.843, 20.481], [9.528, 10.456, 23.092], [0.78, 9.342, 22.805], [2.527, 5.206, 23.091], [7.776, 4.093, 22.803], [5.188, 0.03, 18.623], [0.802, 8.997, 19.786], [7.983, 3.991, 19.711], [5.552, 4.597, 16.894], [2.528, 5.705, 14.383], [9.526, 1.324, 24.564], [0.775, 6.617, 22.607], [8.693, 0.53, 16.349], [3.963, 0.425, 17.461], [10.055, 4.208, 18.327], [4.951, 4.182, 12.454], [0.542, 2.826, 16.422], [0.44, 8.888, 16.614], [7.336, 6.033, 18.451], [5.443, 2.955, 16.086], [7.941, 7.3, 16.0], [1.67, 3.287, 14.069], [3.289, 1.585, 18.451], [6.039, 0.012, 21.044], [2.007, 2.708, 15.632], [10.467, 5.411, 14.753], [10.021, 2.377, 20.224], [2.877, 4.336, 19.787], [2.628, 6.716, 16.837], [2.44, 5.612, 20.942], [1.157, 5.074, 13.71], [6.702, 2.595, 17.466], [6.984, 7.396, 17.294], [9.807, 7.936, 14.218], [9.256, 0.005, 20.997], [5.194, 1.031, 16.219], [0.712, 6.268, 12.312], [5.87, 2.552, 20.1]]}, "structure_after_r2SCAN": {"cell_angstrom": [10.5, 10.5, 30.0], "elements": "O O O O Si O O Si O O O Si O O Si O O Si O O O O O O O O O O Si O Si O Si O O Si O Si O O O O Si O Si O O Si O O Si Si Si O O Si O O O O O Si Si O Si Si O Si Si Si O O O O O O O O O O Hf Hf Hf Hf Hf O Hf O O Hf Hf O O O O O O O O Hf O O O Hf Hf O Hf O O Hf Hf O Hf O O Hf O O O O O O Hf O O Hf Hf Hf O O Hf Hf Hf O Hf O O O O O O O O O V Sr O O O O V O O O O V O O V O O V O V Sr O O O O", "tags": "0100001010110000100011001011011001110111011010101010100011111110001101102121212122212111221212222211221212211112222121111221121121112222111112211111111111111111111111111", "positions_angstrom": [[1.927, 1.31, 7.773], [8.413, 8.704, 12.49], [3.949, 4.829, 6.002], [0.362, 1.265, 5.652], [1.901, 1.433, 6.14], [4.692, 8.739, 5.518], [5.011, 6.078, 14.289], [2.369, 4.428, 6.132], [1.229, 1.426, 12.307], [0.579, 6.617, 7.575], [2.37, 8.191, 10.502], [5.105, 5.797, 12.718], [9.398, 4.539, 7.353], [5.057, 4.369, 8.202], [8.849, 8.543, 6.197], [2.846, 0.21, 5.626], [0.727, 9.374, 12.14], [0.757, 1.27, 8.889], [10.086, 7.746, 5.476], [2.122, 8.178, 5.996], [-0.003, 0.068, 14.303], [8.808, 5.436, 11.577], [7.41, 8.107, 5.564], [7.438, 3.297, 8.578], [5.308, 2.81, 10.21], [5.612, 6.641, 6.811], [4.819, 7.922, 9.676], [3.975, 6.591, 11.844], [5.364, 5.053, 6.771], [0.401, 3.93, 11.985], [4.402, 2.94, 11.543], [6.166, 9.104, 7.636], [8.04, 3.655, 7.101], [0.736, 2.504, 9.9], [0.159, 5.212, 9.694], [8.826, 8.348, 9.378], [9.86, 1.13, 8.085], [0.145, 0.294, 12.725], [4.446, 1.402, 12.07], [9.25, 0.664, 11.988], [2.357, 2.89, 5.578], [8.28, 9.74, 9.987], [7.449, 6.108, 11.013], [6.804, 4.389, 6.29], [1.339, 2.718, 11.383], [1.598, 4.3, 7.587], [4.374, 9.253, 11.906], [5.981, 8.136, 6.328], [6.678, 0.157, 11.862], [1.528, 5.65, 5.377], [5.154, 0.092, 11.383], [9.491, 1.085, 6.498], [6.108, 3.852, 9.303], [8.904, 10.156, 6.046], [3.611, 9.394, 7.824], [0.962, 7.053, 6.058], [2.839, 3.271, 11.254], [10.324, 8.094, 9.973], [7.839, 7.194, 9.912], [1.051, 10.419, 9.749], [6.554, 5.054, 10.226], [8.139, 9.995, 11.626], [3.882, 7.972, 11.018], [8.875, 8.168, 7.771], [4.966, 9.235, 8.714], [0.256, 5.11, 8.091], [6.536, 6.445, 12.29], [10.365, 5.324, 11.261], [3.306, 9.262, 6.224], [1.004, 9.026, 10.569], [5.088, 10.499, 9.738], [8.444, 2.309, 6.277], [2.443, 6.649, 24.576], [2.491, 0.339, 20.934], [2.439, 1.4, 24.579], [5.325, 7.305, 16.798], [5.941, 9.089, 24.635], [6.157, 3.133, 14.772], [4.188, 1.439, 22.625], [8.816, 7.948, 20.331], [9.442, 5.278, 23.105], [4.191, 2.693, 24.209], [0.692, 7.941, 24.207], [3.998, 5.815, 15.932], [7.69, 7.942, 24.206], [2.966, 9.61, 17.294], [0.271, 7.269, 20.56], [9.541, 5.58, 21.017], [7.69, 1.442, 22.624], [0.691, 2.691, 24.208], [0.556, 0.594, 20.166], [2.442, 9.09, 24.638], [0.486, 6.57, 18.784], [0.693, 4.163, 22.819], [0.687, 1.441, 22.623], [2.442, 3.841, 24.636], [9.44, 6.646, 24.577], [7.688, 6.692, 22.622], [0.513, 0.79, 18.266], [1.668, 8.076, 17.943], [5.939, 6.648, 24.577], [9.441, 3.837, 24.63], [2.179, 1.105, 15.748], [2.444, 10.528, 23.11], [0.123, 0.348, 16.35], [5.941, 1.4, 24.579], [5.941, 5.278, 23.106], [3.151, 3.008, 20.646], [1.797, 4.057, 18.579], [7.713, 6.225, 20.497], [4.275, 1.223, 20.385], [7.691, 9.415, 22.819], [5.941, 10.528, 23.109], [9.442, 9.086, 24.63], [5.942, 3.84, 24.634], [8.034, 2.143, 20.606], [4.189, 6.69, 22.62], [6.164, 7.866, 20.382], [4.251, 5.225, 19.165], [3.101, 7.889, 19.527], [5.939, 5.35, 20.978], [4.191, 4.163, 22.819], [4.191, 7.94, 24.207], [7.229, 9.061, 18.039], [7.722, 0.825, 19.13], [7.692, 2.693, 24.207], [6.981, 0.592, 17.312], [6.078, 4.159, 18.884], [4.191, 9.413, 22.82], [3.523, 3.612, 15.965], [7.463, 9.474, 20.128], [4.38, 6.902, 20.497], [9.443, 10.528, 23.107], [0.695, 9.414, 22.82], [2.442, 5.278, 23.106], [7.691, 4.164, 22.818], [5.099, 0.064, 18.631], [0.707, 9.046, 19.793], [7.895, 4.038, 19.724], [5.472, 4.642, 16.91], [2.479, 5.732, 14.382], [9.441, 1.396, 24.58], [0.69, 6.689, 22.622], [8.628, 0.613, 16.382], [3.874, 0.479, 17.479], [9.983, 4.214, 18.342], [4.93, 4.181, 12.449], [0.451, 2.899, 16.427], [0.349, 8.925, 16.62], [7.234, 6.096, 18.457], [5.362, 3.004, 16.109], [7.908, 7.318, 16.0], [1.603, 3.324, 14.077], [3.229, 1.657, 18.478], [5.975, 0.089, 21.054], [1.918, 2.762, 15.65], [10.42, 5.446, 14.75], [9.907, 2.407, 20.207], [2.794, 4.394, 19.804], [2.567, 6.747, 16.849], [2.34, 5.659, 20.955], [1.109, 5.102, 13.705], [6.609, 2.635, 17.49], [6.921, 7.438, 17.273], [9.74, 7.94, 14.212], [9.157, 0.059, 21.007], [5.098, 1.085, 16.23], [0.68, 6.284, 12.303], [5.786, 2.603, 20.107]]}, "run_times": ["melt and quench of 2 cells with the learned potential PET-MAD, 64 runs (169 atoms): 2,301 to 7,429 s each on 4 vCPUs (AMD EPYC, Intel Xeon).", "r²SCAN relaxation, 128 runs (169 atoms): 111 to 795 s each on 16 vCPUs (AMD EPYC, Intel Xeon).", "HSE06 single point, 4 runs (169 atoms): 723 to 1,147 s each on 16 vCPUs (AMD EPYC, Intel Xeon)."]}